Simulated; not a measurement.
{"formula": "LaMg2InSn", "space_group": "Cmcm", "property": "electric field gradients and quadrupole couplings", "method": {"name": "r²SCAN", "program": "dft", "known_error": "In our tests on 74 crystals, 83 quadrupole couplings of various elements lay typically 10% from the measured ones, and within 25% four times in five, though small ones can be far off."}, "notes": ["The gradients are for atoms at rest. Vzz is the tensor's principal value of largest size. A coupling is the size of eQVzz/h, for the isotope's tabulated quadrupole moment Q (Stone, IAEA, INDC(NDS)-0833, 2021).", "Spin–orbit coupling is left out, which can move the gradients at and beside In and Sn. In our tests it moved some heavy elements' by next to nothing, and Bi's in Bi₂Se₃ by over half."], "caution": "Some of these results are doubtful; see the notes after them.", "structure": {"cell": {"a": 4.792, "b": 11.338, "c": 9.691}, "sites": [["La", "4c", 0, 0.4482, 0.25], ["Mg", "8f", 0, 0.2658, 0.5859], ["In", "4a", 0, 0, 0], ["Sn", "4c", 0, 0.1658, 0.25]], "relaxed_in": "r²SCAN", "starting_structure": "a calculated one from the Alexandria database"}, "values": {"sites": {"La": {"Vzz_1e21_V_per_m2": -2.77, "asymmetry": 0.03, "isotope": "139La", "quadrupole_coupling_size_MHz": 13.8, "highest_NQR_line_MHz": 2.95}, "Mg": {"Vzz_1e21_V_per_m2": 0.4, "asymmetry": 0.35, "isotope": "25Mg", "quadrupole_coupling_size_MHz": 1.94, "highest_NQR_line_MHz": 0.568}, "In": {"Vzz_1e21_V_per_m2": 10.6, "asymmetry": 0.63, "Vzz_axis": "at 15° to its shortest bond (to Sn)", "isotope": "115In", "quadrupole_coupling_size_MHz": 197, "highest_NQR_line_MHz": 31.7}, "Sn": {"Vzz_1e21_V_per_m2": 17.9, "asymmetry": 0.4}}}, "ground_state": {"method": "r²SCAN", "program": "dft", "energy_above_hull_meV_per_atom": 101, "magnetic_order": "none"}, "notes_on_the_results": {"notes": ["By Löwdin's projections, In's p orbital along the axis of Vzz holds 0.69 electrons, and the two across it 0.96 each on average. These counts move charge from anions to cations, so they compare only between sites with like neighbours, and to about 0.03 electron. In our tests such counts followed large changes of a gradient, but not always those of about 10%.", "At La, Mg and Sn, a coarser mesh of k-points may change the gradient by up to a quarter, or by 0.04 × 10²¹ V/m² where it is small."]}, "run_times": {"this_property": ["r²SCAN single point with electric field gradients, 2 runs (10 atoms): 12 s (800 k-points) and 24 s (1,512 k-points) on 16 vCPUs (AMD EPYC).", "r²SCAN single point (10 atoms, 384 k-points): 61 s on 4 vCPUs (Intel Xeon).", "Together these used 14 vCPU-minutes."]}}